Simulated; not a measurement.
{"formula": "SrSnS3", "space_group": "Pnma", "property": "elastic stiffness", "method": {"name": "r²SCAN, from the stresses under strains of about 1% with the atoms relaxed, at 0 K", "program": "dft", "known_error": "In our tests of r²SCAN on semiconductors and insulators without moments, the bulk modulus was typically 6% from the measured one (167 crystals), and the shear modulus 4%, mostly too high (57)."}, "notes": ["The constants are the independent ones, in Voigt's notation, with x along a and y in the plane of a and b.", "The first three moduli are a polycrystal's, as Hill's means of Reuss's and Voigt's bounds, and they give the sound speeds and the Debye temperature. The hydrostatic bulk modulus is a single crystal's, in the limit of zero pressure. The minimum conductivity is Cahill's estimate of what vibrations alone would carry in the same solid fully disordered, at high temperature, and isn't the crystal's.", "An elastically stable crystal can still have unstable vibrations.", "The values leave out spin–orbit coupling.", "The remaining notes are on the crystal's structure and ground state.", "The gap in r²SCAN is typically 20 to 30% too narrow, by our tests."], "structure": {"cell": {"a": 8.336, "b": 3.888, "c": 14.179}, "sites": [["Sr", "4c", 0.0754, 0.25, 0.1769], ["Sn", "4c", 0.3278, 0.25, 0.9422], ["S", "4c", 0.2039, 0.25, 0.785], ["S", "4c", 0.3472, 0.25, 0.5047], ["S", "4c", 0.4737, 0.25, 0.1043]], "relaxed_in": "r²SCAN", "starting_structure": "a calculated one from the Materials Project"}, "values": {"bulk_modulus_GPa": 56.2, "shear_modulus_GPa": 29.7, "young_modulus_GPa": 75.8, "poisson_ratio": 0.28, "elastically_stable": true, "elastic_constants_GPa": {"C11": 67.2, "C12": 37.7, "C13": 47.3, "C22": 117, "C23": 33.0, "C33": 93.8, "C44": 35.0, "C55": 29.0, "C66": 41.5}, "density_g_per_cm3": 4.37, "hydrostatic_bulk_modulus_GPa": 55.3, "bulk_modulus_bounds_GPa": [55.3, 57.1], "shear_modulus_bounds_GPa": [27.7, 31.8], "universal_anisotropy_index": 0.78, "bulk_over_shear_modulus": 1.89, "young_moduli_along_x_y_z_GPa": [39.1, 95.3, 60.1], "linear_compressibilities_along_x_y_z_per_TPa": [9.36, 4.28, 4.44], "longitudinal_sound_speed_km_per_s": 4.68, "transverse_sound_speed_km_per_s": 2.61, "mean_sound_speed_km_per_s": 2.9, "debye_temperature_K": 304, "minimum_lattice_thermal_conductivity_W_per_m_K": 0.68}, "ground_state": {"method": "r²SCAN", "program": "dft", "energy_above_hull_meV_per_atom": 4, "magnetic_order": "none"}, "run_times": {"this_property": ["r²SCAN relaxation in a fixed cell for the elastic constants, 7 runs (20 atoms, 42 k-points): from 10 s (3 steps) to 23 s (5 steps) on 16 vCPUs (AMD EPYC), summing to 1.9 min."]}}